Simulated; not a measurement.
{"series": "CH3CH(CH3)NCHCHNC(CH3)CH3* → CH3CH(CH3)NCHCHNC(CH2)CH3* + H*, on the clean faces of conductors", "what_changes": "the face", "about": "These values are gathered from the members' own records, and the series may have further members that aren't given here. A pair of members is compared in the methods that have both. The methods disagree on it if two put it in opposite orders, each by more than any stated margin, and it's otherwise too close to tell if one is within that margin. Signs are counted likewise. A percentage is null where the mean size is within the margin. Agreement between methods doesn't show that they're right.", "quantities": [{"quantity": "the reaction's energy, in eV", "methods_and_checks": ["Plane-wave PAW DFT. rev-vdW-DF2 made the structures and vibrations, from starts that learned potentials proposed, and r²SCAN+rVV10, optB88-vdW and RPBE are single points on those structures. optB88-vdW is close kin to rev-vdW-DF2, so their agreement shows little, and RPBE has no dispersion, so it binds large fragments too weakly. A star marks what is adsorbed. Each fragment is alone in its cell on a clean face, where a film that grows is crowded and rough. Energies are electronic, with no zero-point energy unless they say so. Against 9 binding energies of H, O and small molecules on Ru, Rh and Ir, derived from measurements, the mean absolute error was 0.33 eV (29% of the mean size) in rev-vdW-DF2, 0.49 (43%) in r²SCAN+rVV10, 0.33 (29%) in optB88-vdW and 0.29 (25%) in RPBE. In rev-vdW-DF2, all of them were too strong. RPBE's error is mostly that of NH₃ and two alkanes, which it binds too weakly or not at all. In rev-vdW-DF2, 7 differences between them of over 0.2 eV (0.61 on average) were 25% off, and 100% had the right sign. So rev-vdW-DF2 missed our pass mark (0.2 eV and 25%, with differences under 50% off and 85% right in sign). Trends between faces are barely tested. No measured case had a halogen, a precursor or a large ligand, or was on Mo or a compound."], "members": [{"member": "CoAl(110)", "rev-vdW-DF2": -0.7, "r²SCAN+rVV10": -0.87, "optB88-vdW": -0.6, "RPBE": -0.46}, {"member": "NiAl(110)", "rev-vdW-DF2": 0.19, "r²SCAN+rVV10": -0.01, "optB88-vdW": 0.34, "RPBE": 0.61}, {"member": "NiSi(010)", "rev-vdW-DF2": -0.3, "r²SCAN+rVV10": -0.39, "optB88-vdW": -0.29, "RPBE": -0.55}, {"member": "NiSi(111)", "note": "CH3CH(CH3)NCHCHNC(CH3)CH3* moves an atom of the slab by 0.86 Å, so it doesn't simply lie on the face as that was cut.", "rev-vdW-DF2": -0.84, "r²SCAN+rVV10": -0.91, "optB88-vdW": -0.93, "RPBE": -0.84}], "agreement": {"margin": 0.05, "all methods but RPBE": {"on_each_member's_sign": {"agree": 3, "disagree": 0, "too_close_to_tell": 1}, "on_each_pair's_order": {"agree": 5, "disagree": 0, "too_close_to_tell": 1}}, "all methods": {"on_each_member's_sign": {"agree": 3, "disagree": 0, "too_close_to_tell": 1}, "on_each_pair's_order": {"agree": 4, "disagree": 1, "too_close_to_tell": 1}}, "r²SCAN+rVV10 against rev-vdW-DF2": {"on_each_member's_sign": {"agree": 3, "disagree": 0, "too_close_to_tell": 1}, "on_each_pair's_order": {"agree": 5, "disagree": 0, "too_close_to_tell": 1}, "mean_difference": -0.133, "mean_absolute_difference_as_percent_of_the_mean_size": 26.1, "mean_absolute_difference_in_changes_between_members_as_percent_of_their_mean_size": 13.5}, "optB88-vdW against rev-vdW-DF2": {"on_each_member's_sign": {"agree": 4, "disagree": 0}, "on_each_pair's_order": {"agree": 6, "disagree": 0}, "mean_difference": 0.0425, "mean_absolute_difference_as_percent_of_the_mean_size": 17.2, "mean_absolute_difference_in_changes_between_members_as_percent_of_their_mean_size": 23.2}, "RPBE against rev-vdW-DF2": {"on_each_member's_sign": {"agree": 4, "disagree": 0}, "on_each_pair's_order": {"agree": 5, "disagree": 1}, "mean_difference": 0.102, "mean_absolute_difference_as_percent_of_the_mean_size": 44.8, "mean_absolute_difference_in_changes_between_members_as_percent_of_their_mean_size": 64.5}}}, {"quantity": "the barrier, as the rise from the reactants to the highest of them, the top and the products, in eV", "methods_and_checks": ["Plane-wave PAW DFT. rev-vdW-DF2 made the structures and vibrations, from starts that learned potentials proposed, and r²SCAN+rVV10, optB88-vdW and RPBE are single points on those structures. optB88-vdW is close kin to rev-vdW-DF2, so their agreement shows little, and RPBE has no dispersion, so it binds large fragments too weakly. A star marks what is adsorbed. Each fragment is alone in its cell on a clean face, where a film that grows is crowded and rough. Energies are electronic, with no zero-point energy unless they say so. Against 15 barriers of small molecules on Ru, Rh, Ir and NiAl, derived from measurements (three are those of functionals that match molecular beams, one of them RPBE), the mean absolute error was 0.41 eV (46% of the mean size) in rev-vdW-DF2, 0.50 (55%) in r²SCAN+rVV10, 0.35 (39%) in optB88-vdW and 0.16 (18%) in RPBE. On average rev-vdW-DF2 put the 7 from the gas 0.56 eV (77%) too low, the 5 splittings on the surface 0.29 eV (31%) too low and the 3 recombinations 0.28 eV (22%) too high. In rev-vdW-DF2, 29 differences between them of over 0.2 eV (0.87 on average) were 58% off, and 86% had the right sign. So rev-vdW-DF2 missed our pass mark (0.2 eV and 25%, with differences under 50% off and 85% right in sign). RPBE met it. Trends between faces are barely tested. No measured case had a halogen, a precursor or a large ligand, or was on Mo or a silicide."], "members": [{"member": "CoAl(110)", "note": "The top had the program's warning on its electronic state: unconfirmed nonmagnetic state.", "rev-vdW-DF2": 0.77, "r²SCAN+rVV10": 0.71, "optB88-vdW": 0.78, "RPBE": 0.8}, {"member": "NiAl(110)", "rev-vdW-DF2": 0.87, "r²SCAN+rVV10": 0.91, "optB88-vdW": 0.89, "RPBE": 1.06}, {"member": "NiSi(010)", "rev-vdW-DF2": 0.89, "r²SCAN+rVV10": 0.92, "optB88-vdW": 0.98, "RPBE": 0.99}, {"member": "NiSi(111)", "note": "CH3CH(CH3)NCHCHNC(CH3)CH3* moves an atom of the slab by 0.86 Å, so it doesn't simply lie on the face as that was cut.", "rev-vdW-DF2": 0.88, "r²SCAN+rVV10": 1.0, "optB88-vdW": 0.81, "RPBE": 0.78}], "agreement": {"margin": 0.05, "all methods but RPBE": {"on_each_member's_sign": {"agree": 4, "disagree": 0}, "on_each_pair's_order": {"agree": 2, "disagree": 2, "too_close_to_tell": 2}}, "all methods": {"on_each_member's_sign": {"agree": 4, "disagree": 0}, "on_each_pair's_order": {"agree": 2, "disagree": 3, "too_close_to_tell": 1}}, "r²SCAN+rVV10 against rev-vdW-DF2": {"on_each_member's_sign": {"agree": 4, "disagree": 0}, "on_each_pair's_order": {"agree": 3, "disagree": 0, "too_close_to_tell": 3}, "mean_difference": 0.0325, "mean_absolute_difference_as_percent_of_the_mean_size": 7.3, "mean_absolute_difference_in_changes_between_members_as_percent_of_their_mean_size": 148.6}, "optB88-vdW against rev-vdW-DF2": {"on_each_member's_sign": {"agree": 4, "disagree": 0}, "on_each_pair's_order": {"agree": 2, "disagree": 0, "too_close_to_tell": 4}, "mean_difference": 0.0125, "mean_absolute_difference_as_percent_of_the_mean_size": 5.6, "mean_absolute_difference_in_changes_between_members_as_percent_of_their_mean_size": 132.4}, "RPBE against rev-vdW-DF2": {"on_each_member's_sign": {"agree": 4, "disagree": 0}, "on_each_pair's_order": {"agree": 2, "disagree": 0, "too_close_to_tell": 4}, "mean_difference": 0.055, "mean_absolute_difference_as_percent_of_the_mean_size": 12.3, "mean_absolute_difference_in_changes_between_members_as_percent_of_their_mean_size": 254.1}}}]}